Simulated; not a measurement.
{"formula": "Cr5Ir6Si", "space_group": "Immm", "property": "orbital make-up of the electronic states", "method": {"name": "r²SCAN, with Löwdin's projections of the states", "program": "our DFT code", "known_error": "In our tests on 61 crystals, our DFT code and VASP agreed within 0.05 eV on a centre and 1 point on a share nine times in ten, but another choice of orbitals often changes a share by 10 to 60% of itself, and typically moves a centre by 0.1 eV, or by 0.3 for an early metal's d and 0.7 for a metal's p."}, "notes": ["Our DFT code projects the states on free atoms' orbitals, made orthogonal by Löwdin's method, and our own script averages over energy, so counts and shares are approximate.", "A shell's centre is the mean energy of the middle 80% of its filled states, over all its element's atoms, and its marks are the means around their 10% and 90% points. Its count includes its share of the bonds, so a formally empty shell has one too.", "Energies are from the Fermi level, and states are counted down to −12 eV, or −17 for Cr 3d and Si 3p. A shell may have gaps between its marks, so its centre is a mean and needn't be a level. Weight in a distant band can pull a mark far out, and the centre too.", "Densities of states are of both spins, and are converged to about 5%, except beside narrow peaks and in dips. Those at the Fermi level are averaged over about 0.1 eV, so beside a steep edge they take in its tail.", "The rest of the states lies in shells that aren't named, such as most elements' outer s, or in no orbital, as between the atoms. Most metals' empty p shells aren't projected on, so their neighbours' counts and shares take in part of that weight.", "These states are calculated without spin–orbit coupling, which would split Ir 5d.", "The remaining notes are on the crystal's structure and ground state.", "r²SCAN can give a metal moments that are too large, or that the real one lacks, and can choose the wrong order.", "r²SCAN's large moments on Cr made several metals' volumes over 5% too large in our tests."], "structure": {"cell": {"a": 3.985, "b": 6.893, "c": 11.794}, "sites": [["Cr", "2a", 0, 0, 0], ["Cr", "4i", 0, 0, 0.3119], ["Cr", "4j", 0.5, 0, 0.1503], ["Ir", "4h", 0, 0.2136, 0.5], ["Ir", "8l", 0, 0.2714, 0.1662], ["Si", "2d", 0.5, 0, 0.5]], "relaxed_in": "r²SCAN", "starting_structure": "a calculated one from the Alexandria database"}, "values": {"filled_shells": {"Cr 3d": {"electrons_per_atom": 4.9, "centre_eV": -2.21, "lower_mark_eV": -5.0, "upper_mark_eV": -0.5}, "Ir 5d": {"electrons_per_atom": 8.0, "centre_eV": -3.41, "lower_mark_eV": -5.7, "upper_mark_eV": -1.0}, "Si 3p": {"electrons_per_atom": 2.9, "centre_eV": -5.29, "lower_mark_eV": -7.7, "upper_mark_eV": -1.2}}, "states_at_the_fermi_level_per_eV_per_atom": 0.44, "mean_states_per_eV_per_atom_in_ranges_from_the_fermi_level": {"−1.5 to 0 eV": 1.09, "−0.3 to 0 eV": 0.62, "0 to 0.3 eV": 0.45, "0 to 1.5 eV": 0.49}, "shares_at_the_fermi_level_percent": {"Cr 3d": 46, "Ir 5d": 39, "Si 3p": 3, "the rest": 12}, "states_at_the_fermi_level_per_eV_per_atom_of_its_element": {"Cr 3d": 0.49, "Ir 5d": 0.35, "Si 3p": 0.14}}, "ground_state": {"method": "r²SCAN", "program": "our DFT code", "energy_above_hull_meV_per_atom": 0, "magnetic_order": "antiferromagnetic"}, "notes_on_the_results": {"notes": ["Within 1.5 eV of the Fermi level the density of states, per eV and atom and averaged over about 0.1 eV, is highest (1.39) at −0.95 eV. Within 1.5 eV of the Fermi level it is lowest (0.43) at +1.45 eV."]}, "run_times": {"this_property": ["Our DFT code, r²SCAN single point with density of states (24 atoms, 135 k-points, 1,020-point k-mesh for the density of states, spin-polarised): 3.4 min on 16 vCPUs (AMD EPYC)."]}}